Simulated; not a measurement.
{"formula": "CdGa4As4S", "space_group": "R3m", "property": "point defect", "of": {"defect": "C on As's site", "site": ["As", "3a", 0, 0, 0.2492]}, "method": {"name": "r²SCAN supercell at one k-point, searched from several starting structures in PBEsol, corrected for its size, and set against HSE06's band edges", "program": "VASP 6.6.1, with our DFT code for the band edges and the permittivity, and pydefect 0.10.1 for the correction", "known_error": "Twenty-four acceptors' levels were 0.26 eV from measured ones on average, and mostly too deep; formation energies were 0.5 eV off for Schottky and Frenkel pairs, nearly all in halides, and a like calculation of neutral oxygen vacancies was 0.8 eV off."}, "notes": ["Only the nearest neighbours are listed, so longer bonds may be left out."], "values": {"host_band_gap_eV": 1.24, "stable_charges": [0, -1], "transition_levels": [{"charges": "0/-1", "above_valence_band_eV": 0.04, "below_conduction_band_eV": 1.2, "kind": "shallow acceptor"}], "formation_energy_with_fermi_level_at_valence_band_top_eV": {"0": 1.99, "-1": 2.03}, "formation_energy_with_fermi_level_in_mid_gap_eV": 1.41, "growth_for_these_energies": {"favours_the_defect": "most", "chemical_potentials_from_elements_at_0_K_eV": {"C": 0.0, "As": -0.91}, "in_equilibrium_with": ["the phases into which the crystal would decompose, in its place", "elemental C", "elemental Ga", "solid CdS from the Materials Project"]}}, "structure": {"cell": {"a": 4.02, "c": 49.762}, "sites": [["Cd", "3a", 0, 0, 0], ["Ga", "3a", 0, 0, 0.1997], ["Ga", "3a", 0, 0, 0.4016], ["Ga", "3a", 0, 0, 0.5984], ["Ga", "3a", 0, 0, 0.8006], ["As", "3a", 0, 0, 0.0521], ["As", "3a", 0, 0, 0.2492], ["As", "3a", 0, 0, 0.4512], ["As", "3a", 0, 0, 0.8502], ["S", "3a", 0, 0, 0.6447]], "relaxed_in": "r²SCAN", "starting_structure": "a calculated one from the Materials Project"}, "ground_state": {"method": "r²SCAN", "program": "our DFT code", "energy_above_hull_meV_per_atom": 7, "magnetic_order": "none"}, "notes_on_the_results": {"notes": ["Charges from +1 to −1 were calculated, in a supercell of 70 atoms whose images lie 10.6 Å apart. There, at one mean-value k-point, away from Γ, VASP relaxed eight defect structures with PBEsol, and then, with r²SCAN, the best at each charge that the defect held. A relaxation stops, often at its first step in the second functional, once it is predicted to gain under 4 meV more in the first or 8 meV in the second, and that gain is counted. One that runs out of steps may have up to 50 meV left. The size correction (after Kumagai and Oba) uses a static permittivity of 12.7 to 13.0 by axis. Of three sites it is on the one that is lowest at a charge of −1, by 0.21 and 0.67 eV in PBEsol. Its other charges were started only there, and on another site its levels may differ. Of the four sites that As has, only three were calculated.", "Aligned by the mean electrostatic potential, HSE06's valence-band top lies 0.17 eV below r²SCAN's, and its conduction-band bottom 0.22 eV above r²SCAN's, whose gap is 0.85 eV with the supercell's settings. Unless it is said below, a deep level stays put while those edges move, so its depth changes by that edge's shift.", "The level (0/−1) is shallow: no deeper state of its hole was found by a search that began in PBEsol, and a hydrogen-like model with a calculated band mass of 0.44 free-electron masses binds it by roughly 0.036 eV.", "At a charge of −1, it has 4 Ga at 2.05 Å, where As had 4 Ga at 2.46 Å.", "These energies put the crystal 7 meV per atom above its competing phases of other formulas, which is within the functional's error, so it is taken as level with them, which narrows the chemical potentials' range or fixes them.", "The remaining notes are on the crystal's structure and ground state.", "At its size, the gap in r²SCAN is typically 20 to 40% too narrow, by our tests, and can be under half the real one."]}, "run_times": {"this_property": ["Our DFT code, r²SCAN single point (10 atoms, 49 k-points): 11 s on 4 vCPUs (AMD EPYC).", "Our DFT code, HSE06 single point (10 atoms, 100 k-points): 47 min on 16 vCPUs (AMD EPYC).", "Our DFT code, r²SCAN single point with band energies (10 atoms, 100 k-points, bands at 4 k-points): 13 s on 4 vCPUs (AMD EPYC).", "Our DFT code, r²SCAN DFPT Γ-point phonons, permittivity and Born charges with their ground state (10 atoms, 121 k-points, 484-point k-mesh for the density and further k-points of its own for the field's response): 3.7 min on 16 vCPUs (AMD EPYC).", "pydefect, finite-size charge corrections, 7 runs: 2 s each on 4 vCPUs (AMD EPYC), summing to 14 s.", "Its runs, timed or not, include those on the perfect crystal, and any on an element, but not those behind its hull of competing phases."]}}